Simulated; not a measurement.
{"formula": "Fe2Pt6Au", "space_group": "C2/m", "property": "Mössbauer parameters", "of": {"nucleus": "197Au"}, "method": {"name": "r²SCAN", "program": "dft", "known_error": "Those of linear gold(I) were 11 to 38% too small, and those of square-planar gold(III) up to 1.9 mm/s off, most of all where the measured one is near zero. These runs use the DFT code's usual PAW data, as the ground state did."}, "notes": ["The hyperfine field rests on the calculated magnetic order, leaves out its orbital and dipolar parts, which can be as large, and isn't given as a value. It has hardly been tested at this nucleus, and may be several times off.", "Spin–orbit coupling is left out, which can move the gradients at and beside Pt and Au. In our tests it moved some heavy elements' by next to nothing, and Bi's in Bi₂Se₃ by over half.", "The gradients are those of the magnetic state, whose order, uneven filling of the orbitals or slight distortion can give a site a gradient or an asymmetry that the structure's symmetry forbids.", "The remaining notes are on the crystal's structure and ground state.", "r²SCAN puts the magnetic metals Cr, Fe and Co too low in energy beside many of their compounds, so one that has been made can seem unstable, most of all where that element is among its competing phases.", "r²SCAN can give a metal moments that are too large, or that the real one lacks, and can choose the wrong order."], "structure": {"cell": {"a": 8.754, "b": 3.918, "c": 8.285, "beta": 108.23}, "sites": [["Fe", "4i", 0.325, 0, 0.7712], ["Pt", "4i", 0.0017, 0, 0.6691], ["Pt", "4i", 0.3305, 0, 0.446], ["Pt", "4i", 0.3328, 0, 0.1116], ["Au", "2a", 0, 0, 0]], "relaxed_in": "r²SCAN", "starting_structure": "a calculated one from the Alexandria database"}, "values": {"sites": {"Au": {"isomer_shift_mm_per_s": null, "quadrupole_splitting_mm_per_s": -1.29, "Vzz_1e21_V_per_m2": -12.1, "asymmetry": 0.15, "Vzz_axis": "at 43° to its shortest bond (to Pt)", "contact_hyperfine_field_T": null}}}, "ground_state": {"method": "r²SCAN", "program": "dft", "energy_above_hull_meV_per_atom": 77, "magnetic_order": "ferromagnetic"}, "notes_on_the_results": {"notes": ["The parameters are for atoms at rest. Velocities are for the γ ray of 77.3 keV. The splitting has the sign of eQVzz, for the ground level's tabulated quadrupole moment Q of +547 mb (Stone, IAEA, INDC(NDS)-0833, 2021).", "At Au the isomer shift comes out as +1.12 mm/s.", "At Au the calculation gives a contact hyperfine field of −58.0 T, counted as positive along the crystal's net spin moment.", "By Löwdin's projections in the DFT code, Au's d orbitals hold 9.66 electrons, and dxy + dx²−y² − (dxz + dyz)/2 − dz² is +0.01, with z along the axis of Vzz. These counts move charge from anions to cations, so they compare only between sites with like neighbours, and to about 0.03 electron. A positive imbalance makes Vzz more positive, but uneven p orbitals, which aren't counted, often outweigh it.", "The isomer shift is against a source in Pt, from the density at the nucleus by a straight line that is fitted to the measured shifts of 12 sites. It misses those by nearly a fifth of their range, so the shift isn't given as a value."]}, "run_times": {"this_property": ["r²SCAN single point with electric field gradients (9 atoms, 3,456 k-points, spin-polarised): 7.9 min on 16 vCPUs (Intel Xeon).", "r²SCAN single point with electric field gradients on a coarser k-mesh as a check (9 atoms, 1,512 k-points, spin-polarised): 2.4 min on 16 vCPUs (Intel Xeon).", "r²SCAN single point (9 atoms, 675 k-points, spin-polarised): 52 s on 16 vCPUs (AMD EPYC).", "Together these used 3.0 vCPU-hours."]}}